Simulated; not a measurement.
{"formula": "Cs2ZrF6", "space_group": "P-3m1", "property": "point defect", "of": {"defect": "Nb on Zr's site"}, "method": {"name": "r²SCAN supercell at one k-point, searched from several starting structures in PBEsol, corrected for its size, and set against HSE06's band edges", "program": "VASP 6.6.1, with our DFT code for the band edges and the permittivity, and pydefect 0.10.1 for the correction"}, "notes": ["Charges from +1 to −3 were calculated, in a supercell of 54 atoms whose images lie 10.0 Å apart. There, at one mean-value k-point, away from Γ, VASP relaxed 20 defect structures with PBEsol, and then, with r²SCAN, the best at each charge that the defect held. A relaxation stops, often at its first step in the second functional, once it is predicted to gain under 4 meV more in the first or 8 meV in the second, and that gain is counted. One that runs out of steps may have up to 50 meV left. The size correction (after Kumagai and Oba) uses a static permittivity of 7.5 to 7.6 by axis.", "Each charge's spin was chosen at a k-point that splits degenerate levels, and in PBEsol unless another came close there, so a higher one may be the true one. Only the nearest neighbours are listed, so longer bonds may be left out.", "The remaining notes are on the crystal's structure and ground state.", "The gap of a halide in r²SCAN is typically 25 to 35% too narrow, by our tests."], "caution": "Some of these results are doubtful; see the notes after them.", "structure": {"cell": {"a": 6.4, "c": 4.977}, "sites": [["Cs", "2d", "1/3", "2/3", 0.3023], ["Zr", "1a", 0, 0, 0], ["F", "6i", 0.1521, 0.8479, 0.7771]], "relaxed_in": "r²SCAN", "starting_structure": "a measured one from the Crystallography Open Database"}, "values": {"stable_charges": null, "transition_levels": null}, "ground_state": {"method": "r²SCAN", "program": "our DFT code", "energy_above_hull_meV_per_atom": 0, "magnetic_order": "none"}, "notes_on_the_results": {"notes": ["The band edges are HSE06's, by our DFT code, 9.2 eV apart. Aligned by the mean electrostatic potential, HSE06's valence-band top lies 1.06 eV below r²SCAN's, and its conduction-band bottom 0.48 eV above r²SCAN's, whose gap is 7.68 eV with the supercell's settings. Unless it is said below, a deep level stays put while those edges move, so its depth changes by that edge's shift.", "The defect's levels aren't settled, since at a charge of −3 a run didn't finish or didn't settle.", "The study goes on without counting those runs of the defect, so none of the numbers below is settled. That leaves no calculated state at a charge of −3, though one there may be stable. It may lie far lower, so any formation energy below may be far too high, and any charge beyond those that were calculated is a guess. As the Fermi level rises through the gap, the defect's charge goes from +1 to 0, then −1, then −2. (+1/0) lies 5.61 eV above the valence-band top and 3.60 eV below the conduction-band bottom. (0/−1) lies 7.53 eV above the valence-band top and 1.69 eV below the conduction-band bottom. (−1/−2) lies 9.00 eV above the valence-band top and 0.22 eV below the conduction-band bottom. A missing state could only deepen the donor level.", "At a charge of +1, it has 6 F at 1.93 Å, where Zr had 6 F at 2.02 Å. At a charge of 0, with one unpaired electron and 93% of the atoms' spin on one Nb, it has 6 F at 2.01 Å, where Zr had 6 F at 2.02 Å. At a charge of −1, with two unpaired electrons and 93% of the atoms' spin on one Nb, it has 6 F at 2.12 Å, where Zr had 6 F at 2.02 Å. At a charge of −2, with three unpaired electrons and 92% of the atoms' spin on one Nb, it has 6 F at 2.22 Å, where Zr had 6 F at 2.02 Å.", "Formation energy, not settled: −0.43 eV with the Fermi level in mid-gap (−5.04 eV at the valence-band top and −1.33 eV at the conduction-band bottom), under the conditions of growth that favour the defect most, with chemical potentials, counted from the elements at 0 K, of −0.08 eV for Nb and −3.83 eV for Zr, in equilibrium with solid Cs₂NbF₆ from the Materials Project. Where the energy is below zero, the defect would form until it had moved the Fermi level.", "At a charge of 0 the defect can capture a hole from the valence-band top, which frees 5.61 eV. Its luminescence isn't settled, since its levels aren't, so these numbers are only for information. The atoms then move, by 5.0 amu^½ Å in mass-weighted distance, and give 1.37 eV to phonons, so the emission peaks at 4.24 eV. Of that relaxation, 0.57 eV is the correction for the cell's size, mostly for the ions' polarisation beyond it. The motion and its forces are only those within the cell. By the forces that set off that motion, the phonons' mean energy is 56 meV, and so the Huang–Rhys factor is 25. That makes the band 0.65 eV wide at half its height in the cold, and 0.73 eV at 300 K. The two states' parabolas cross 3.3 eV up, which is the classical barrier to capture without light. Any error in HSE06's gap passes into these energies.", "At a charge of −3 at least one starting structure didn't settle, or rearranged the whole cell, and is left out. Where Nb has a partly filled d or f shell, its levels are less sure, since r²SCAN misplaces such a shell. At a charge of −2 a state with one unpaired electron lay lowest in PBEsol, but had some of its charge in a band. So the one that was kept, with three unpaired electrons, may be an excited state, and that charge more stable than it seems. That near the conduction-band bottom, and at so high a charge, (−1/−2) may not lie in the gap at all, given the error of the correction for the cell's size.", "The remaining notes are on the crystal's structure and ground state.", "Learned potentials relaxed some other structures of this formula and put them higher, and DFT didn't calculate them, so one may still be lower."], "on_the_method": {"known_error": "Twenty donors' levels were 0.15 eV from measured ones on average, but the seven deeper than 0.1 eV were 0.4 off and the worst 1.4; formation energies were 0.5 eV off for Schottky and Frenkel pairs, nearly all in halides, and a like calculation of neutral oxygen vacancies was 0.8 eV off."}}, "run_times": {"this_property": ["Our DFT code, r²SCAN single point (9 atoms, 60 k-points): 10 s on 4 vCPUs (Intel Xeon).", "Our DFT code, HSE06 single point with band energies (9 atoms, 36 k-points, bands at 2 k-points): 24 s on 16 vCPUs (Intel Xeon).", "Our DFT code, r²SCAN single point with band energies (9 atoms, 150 k-points, bands at 4 k-points): 12 s on 4 vCPUs (Intel Xeon).", "Our DFT code, r²SCAN DFPT Γ-point phonons, permittivity and Born charges with their ground state (9 atoms, 60 k-points, further k-points of its own for the field's response): 15 s on 16 vCPUs (AMD EPYC).", "pydefect, finite-size charge corrections, 21 runs: 2 to 3 s each on 4 vCPUs, summing to 43 s.", "Its runs, timed or not, include those on the perfect crystal, and any on an element, but not those behind its hull of competing phases."]}}